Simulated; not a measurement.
{"property": "local vibrational modes of a defect", "host": "bulk 2H-WS₂", "formula": "WS2", "defect": "N on a site of S paired with Ta on a site of W", "symbol": "N_S–Ta_W", "charge": "0", "space_group_of_the_host": "P6_3/mmc", "series": ["Local modes of N on a site of S paired with another defect, in bulk 2H-WS₂", "Local modes of N_S–Ta_W in bulk 2H-WS₂, by charge", "Local modes of N_S–Ta_W(0) across hosts"], "method": "Every value is calculated by DFT, and not measured, in the plane-wave PAW program VASP 6.6.1, and is in the meta-GGA r²SCAN unless it's under another method's name. The cell has 72 sites, on the measured lattice (Schutte et al., Journal of Solid State Chemistry, 1987, doi:10.1016/0022-4596(87)90057-0), with one mean-value k-point, a cutoff of 500 eV and the PAW files N_GW_new, S_GW, Ta_sv_GW and W_sv_GW. Each run began with a rough one in PBEsol. The form and spin that it starts from were the lowest at this charge in HSE06, in a search of many sites, shapes and spins in our DFT code, on an earlier build, in which this charge is stable for some Fermi levels. That leaves out states whose carrier spreads into the host's bands. Such a search misses a lower form in about 4% of cases. r²SCAN relaxed that start, and moved the light atom (N#1) by ±0.02 Å along three axes. The other force constants began as the perfect supercell's in r²SCAN, with guessed springs for new bonds. Those that a local mode needs were then calculated, by further moves along it, until at least 95% of it lay along calculated moves. That analysis is by our own code. To compare methods, the screened hybrid HSE06 and the GGAs PBEsol and RPBE were each set to relax the defect in that cell, and to move it there along the highest of those modes, up to three (only the highest of a degenerate set), allowing for a small change in their shape. All keep that one lattice. Each method's own would change its values. There is no dispersion term, spin–orbit coupling, temperature or zero-point expansion of the lattice.", "lab_check": "For modes of heavier atoms, r²SCAN passed a check against 45 measured lines in semiconductors, with none in an oxide. It found no mode for one. Its harmonic values of the rest were 2.0% off on average and 9% at worst, and its changes between defects in one host were 8% off, with the right sign in 269 of the 270 that were over 3%. HSE06 was about 2% off, and PBEsol and RPBE 3 to 4% too low. Over both H and heavier atoms, 45 isotope shifts were 4.6% off. Most of the measured lines were read in abstracts, reviews and tables, and no mode in a gap of the host's bands was among them.", "known_error": "In 95 defects in oxides, nitrides and other crystals with wide gaps, a cell of about twice this size changed local modes by 0.5% on average and 2.6% at most, but for one that relaxed otherwise. A 2×2×2 k-mesh changed those of about 120 defects by 0.2% on average and 3% at most. Harder PAW files at 950 eV changed 115 defects' modes by 0.5% on average and 7% at most. Moving every atom changed three defects' by at most 0.2%. A mode near a band's edge can count as local in one cell and not in another, and one can be missed if it's weakly localised, above all in a gap, or if it lies mostly on a displaced neighbour. Under 1,000 cm⁻¹ HSE06's values, which come from its forces, are now and then rough. ", "definitions": "A local mode here lies outside the perfect crystal's phonon bands (over 1% above their top, or in a gap and 2.5% clear of them), and has at least 30% of its kinetic energy on the light atoms and their neighbours. The defect's other atoms may have modes of their own, which are given apart, and only where they were calculated and lie over 2% above the bands. The point group is that of the atoms within about 3 Å of the defect, to 0.05 Å. Modes that it makes degenerate are given as one, at their mean, since the cell's shape and its k-points can split them, and can lower the point group too. Wavenumbers are harmonic unless they're called anharmonic, and are for each element's commonest isotope. Whether a mode shows in infrared absorption or Raman scattering isn't calculated. A light atom's force constants and own wavenumbers are with every other atom held, along its three principal axes, and aren't lines of a spectrum. Its quartiles are those of the wavenumbers among which its kinetic energy along that axis is shared once all atoms move. Inside the host's bands these are rough, since they rest mostly on the perfect crystal's force constants, and are no sharp lines. A small v is a vacancy.", "structure_in_r²SCAN": {"shape": "One N lies 0.57 Å from a 3-fold site of S, with 2 W at 1.99 Å and 1 Ta at 2.03 Å. One Ta lies on a 6-fold site of W, with 1 N at 2.03 Å, 5 S at 2.45 to 2.48 Å and 2 W at 3.03 Å. Those two atoms are 2.03 Å apart.", "point_group": "Cs", "atoms_Å": {"N#1": "0.000 0.000 0.000", "W#2": "1.492 -0.861 -0.999", "W#3": "-1.494 -0.862 -1.000", "Ta#4": "-0.001 1.774 -0.981"}, "largest_force_left_eV/Å": 0.006}, "electrons_in_r²SCAN": {"net_spin_μB": 0, "least_gap_within_one_spin_at_the_k_point_eV": 0.61, "energies_of_other_net_spins_above_it_unrelaxed_eV": {"2 μB": 0.52}}, "top_of_the_host's_phonon_bands_in_r²SCAN": "449 cm⁻¹, from the force constants of a perfect cell of 120 sites. Those lack the long-range field of the longest longitudinal optical waves, which may lie higher, or in a gap. Without that field a gap among the optical bands can also close, and a mode in it then isn't listed.", "local_modes": [{"r²SCAN_wavenumber_cm⁻¹": 633, "degeneracy": 1, "lies": "41% above the host's phonon bands", "shares_of_its_kinetic_energy": {"N#1": 0.93}, "moves_for_a_longest_of_1": {"N#1": "-0.03 0.59 0.81"}, "changes_of_bonds_with_those_moves": {"N#1–W#2": 0.72, "N#1–W#3": 0.68, "N#1–Ta#4": -0.12}, "direction_of_N#1's_move": "36° from the c axis", "isotopes_in_r²SCAN": [{"change": "¹⁵N in place of ¹⁴N at N#1", "wavenumber_cm⁻¹": 613, "shift_cm⁻¹": -19.9}], "by_method_cm⁻¹": {"r²SCAN": 633, "HSE06": 645, "PBEsol": 621, "RPBE": 614}, "methods'_range_as_%_of_their_mean": 4.9}, {"r²SCAN_wavenumber_cm⁻¹": 611, "degeneracy": 1, "lies": "36% above the host's phonon bands", "motion": "It mainly stretches Ta#4–N#1.", "shares_of_its_kinetic_energy": {"N#1": 0.94, "Ta#4": 0.03}, "moves_for_a_longest_of_1": {"N#1": "0.01 -0.82 0.57"}, "changes_of_bonds_with_those_moves": {"N#1–Ta#4": 1.04}, "direction_of_N#1's_move": "55° from the c axis", "isotopes_in_r²SCAN": [{"change": "¹⁵N in place of ¹⁴N at N#1", "wavenumber_cm⁻¹": 592, "shift_cm⁻¹": -19.4}], "by_method_cm⁻¹": {"r²SCAN": 611, "HSE06": 617, "PBEsol": 600, "RPBE": 592}, "methods'_range_as_%_of_their_mean": 4.1}, {"r²SCAN_wavenumber_cm⁻¹": 586, "degeneracy": 1, "lies": "30% above the host's phonon bands", "shares_of_its_kinetic_energy": {"N#1": 0.96}, "moves_for_a_longest_of_1": {"N#1": "1.00 0.02 0.02"}, "changes_of_bonds_with_those_moves": {"N#1–W#2": -0.76, "N#1–W#3": 0.8}, "direction_of_N#1's_move": "89° from the c axis", "isotopes_in_r²SCAN": [{"change": "¹⁵N in place of ¹⁴N at N#1", "wavenumber_cm⁻¹": 567, "shift_cm⁻¹": -19.0}], "by_method_cm⁻¹": {"r²SCAN": 586, "HSE06": 585, "PBEsol": 585, "RPBE": 571}, "methods'_range_as_%_of_their_mean": 2.6}, {"r²SCAN_wavenumber_cm⁻¹": 201, "degeneracy": 1, "lies": "in the gap between the host's phonon bands, from 190 to 299 cm⁻¹", "motion": "It's mostly a motion of other atoms, with under a tenth of its kinetic energy on N#1.", "shares_of_its_kinetic_energy": {"W#2": 0.28, "W#3": 0.27, "Ta#4": 0.21}, "moves_for_a_longest_of_1": {"N#1": "0.01 0.02 -0.82", "W#2": "0.91 -0.41 0.00", "W#3": "-0.91 -0.37 0.01", "Ta#4": "-0.03 0.87 0.00"}, "changes_of_bonds_with_those_moves": {"N#1–W#2": 0.45, "N#1–W#3": 0.44, "N#1–Ta#4": 0.35}}], "light_atoms_in_r²SCAN": [{"atom": "N#1", "neighbours_Å": {"W#2": 1.991, "W#3": 1.994, "Ta#4": 2.027}, "principal_axes": [{"axis": "-0.03 0.77 0.64", "force_constant_eV/Å²": 19.6, "own_wavenumber_cm⁻¹": 617, "quartiles_cm⁻¹": [630, 630, 630]}, {"axis": "0.01 0.64 -0.77", "force_constant_eV/Å²": 18.2, "own_wavenumber_cm⁻¹": 594, "quartiles_cm⁻¹": [610, 610, 610]}, {"axis": "1.00 0.02 0.02", "force_constant_eV/Å²": 17.1, "own_wavenumber_cm⁻¹": 575, "quartiles_cm⁻¹": [590, 590, 590]}]}], "bonds_by_method_Å": {"mean from N#1 to W#2 and W#3": {"r²SCAN": 1.992, "HSE06": 1.983, "PBEsol": 1.991, "RPBE": 2.005}}, "host_crystal": {"primitive_cell_Å": ["3.1530 0.0000 0.0000", "-1.5765 2.7306 0.0000", "0.0000 0.0000 12.3230"], "supercell_matrices": {"72 sites": [[-2, 2, 0], [-4, -2, 0], [1, 0, 1]]}}, "run_times": ["r²SCAN relaxation, force constants and local modes, in VASP, in the small cell (72 atoms): 2,681 s on 16 vCPUs (AMD EPYC).", "HSE06 relaxation and displacements, in VASP, in the small cell (72 atoms): 2,733 s on 32 vCPUs (AMD EPYC).", "PBEsol relaxation and displacements, in VASP, in the small cell (72 atoms): 373 s on 16 vCPUs (AMD EPYC).", "RPBE relaxation and displacements, in VASP, in the small cell (72 atoms): 953 s on 16 vCPUs (Intel Xeon).", "r²SCAN single point at another spin, in VASP, in the small cell (72 atoms): 364 s on 16 vCPUs (AMD EPYC)."]}